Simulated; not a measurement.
{"material": "AlN with Ca on 4.17% of the cation sites and Ge on 4.17% of the cation sites, stress-free", "wanted": "its permittivity, stiffness and piezoelectric constants", "series": ["AlN with 2 Ca on cation sites and 2 X on cation sites, in a cell of 48 formula units, stress-free: the element X changes", "AlN with 2 X on cation sites and 2 Ge on cation sites, in a cell of 48 formula units, stress-free: the element X changes", "AlN with n Ca on cation sites and n Ge on cation sites, in a cell of 48 formula units, stress-free: the number n changes"], "method": "Plane-wave PAW DFT in our DFT code, at 0 K, in a neutral periodic cell of 48 formula units, Al44Ca2Ge2N48, with a smooth cutoff centred at 570 eV (510 in HSE06). Structures were searched with the learned potential PET-MAD, and relaxed on the forces of r²SCAN+rVV10. The cations are in one fixed quasi-random arrangement. The cell's a and c are relaxed, and it keeps its hexagonal shape. Values in r²SCAN, PBEsol, LDA and HSE06 are each relaxed again in that functional, on its own lattice. Gaps are between the last filled and the first empty level on four k-points that include Γ, after a search for lower electronic states. Optical permittivities and Born charges are by perturbation theory, on k-points that our DFT code refines. The ions' harmonic response, the stiffness and the Berry phases are by finite differences on the k-point (¼, ¼, ¼), and in HSE06 on those four points.", "definitions": "Permittivities are relative and at fixed strain, stiffnesses are at fixed field, and piezoelectric constants are the proper ones. All are those of one domain, with no part from moving walls, hopping defects or a change of phase. Axis 3 is c, from a cation to the anion that it bonds along c, and the tensors are averaged about it. d33f = e33/C33 and e31f = e31 − e33·C13/C33 are a clamped film's, kt² = e33²/(e33² + ε₀·ε33·C33), and the sound speed is the longitudinal one at open circuit. The effective polar frequency is that at which one vibration with all the Born charges' strength would give the ions' part of the permittivity. The shifts are means along axis 3, for a field or a strain along it, and linearity is tested only there. Coordinations are Hoppe's effective ones.", "known_errors": ["Mean errors of r²SCAN+rVV10 against measurements at room temperature, with marks that were set beforehand: undoped wurtzites' stiffness, 5% on 15 values (mark 10%); undoped wurtzites' piezoelectric constants, 17% on 6 values (mark 20%); undoped wurtzites' static permittivity, 8% on 5 values (mark 15%); AlScN's stiffness, 5% on 14 values (mark 10%) and 8% on 6 changes with doping (mark 50%); AlScN's piezoelectric constants e, 10% on 11 values (mark 20%) and 22% on 2 changes with doping (mark 50%); AlScN's piezoelectric constants d, 13% on 7 values (mark 30%); d33 in wurtzite alloys other than AlScN, 57% on 4 values (mark 30%), which misses; their gain in d33, 37% on 6 changes with doping (mark 50%); AlN alloys' coupling, 36% on 7 values (mark 30%) and 65% on 2 changes with doping (mark 50%), which misses; AlN alloys' sound speed, 6% on 5 values (mark 7%) and 20% on 3 changes with doping (mark 50%); AlN alloys' static permittivity, 19% on 8 values (mark 20%); wurtzites' optical permittivity, 12% on 11 values (mark 10%) and 37% on 5 changes with doping (mark 50%), which misses.", "For AlN and its alloys alone, the sizes were off by these amounts: static permittivity −35 to +15% (9 values); constants e −13 to +24% (14 values); constants d −22 to +28% (9 values); coupling −4 to +94% (7 values); stiffness −16 to +14% (19 values); optical permittivity −6 to −3% (3 values).", "Most alloys' measured values are films' or resonators', and laboratories differ by up to about half, so that error may not all be the method's. Strained films, GaN's piezoelectric constants and hosts other than AlN, GaN and ZnO weren't checked against measurements.", "Against denser k-meshes, in three alloys, the semilocal permittivities, stiffnesses and e33 moved by 0.2% at most, and the shears' e by under 2%.", "In 8 polar cells VASP, along our DFT code's patterns of shifts, differed on average by 12.6% in the ions' part of ε33, 1.2% in e33 and 0.3% in C33.", "In 12 nitride alloys, the standard deviation between two or three quasi-random arrangements was 0 to 8% in e33, 1 to 12% in d33f and 0 to 5% in ε33."], "phases": {"wurtzite": {"static_permittivity_33": {"r²SCAN+rVV10": 9.48, "r²SCAN": 9.5, "PBEsol": 10.15, "LDA": 9.88, "HSE06": 9.45}, "static_permittivity_11": {"r²SCAN+rVV10": 8.04, "r²SCAN": 8.06, "PBEsol": 8.56, "LDA": 8.35, "HSE06": 7.98}, "optical_permittivity_33": {"r²SCAN+rVV10": 4.48, "r²SCAN": 4.47, "PBEsol": 4.89, "LDA": 4.78, "HSE06": 4.39}, "optical_permittivity_11": {"r²SCAN+rVV10": 4.31, "r²SCAN": 4.3, "PBEsol": 4.68, "LDA": 4.59, "HSE06": 4.22}, "e33_C_per_m2": {"r²SCAN+rVV10": 1.48, "r²SCAN": 1.43, "PBEsol": 1.55, "LDA": 1.61, "HSE06": 1.49}, "e31_C_per_m2": {"r²SCAN+rVV10": -0.58, "r²SCAN": -0.56, "PBEsol": -0.61, "LDA": -0.64, "HSE06": -0.58}, "e15_C_per_m2": {"r²SCAN+rVV10": -0.34, "r²SCAN": -0.33, "PBEsol": -0.36, "LDA": -0.38, "HSE06": -0.34}, "d33_pm_per_V": {"r²SCAN+rVV10": 5.5, "r²SCAN": 5.3, "PBEsol": 6.4, "LDA": 6.4, "HSE06": 5.6}, "d31_pm_per_V": {"r²SCAN+rVV10": -2.3, "r²SCAN": -2.2, "PBEsol": -2.7, "LDA": -2.7, "HSE06": -2.3}, "d15_pm_per_V": {"r²SCAN+rVV10": -3.0, "r²SCAN": -2.9, "PBEsol": -3.5, "LDA": -3.6, "HSE06": -3.0}, "d33f_pm_per_V": {"r²SCAN+rVV10": 4.11, "r²SCAN": 3.99, "PBEsol": 4.67, "LDA": 4.65, "HSE06": 4.19}, "e31f_C_per_m2": {"r²SCAN+rVV10": -1.03, "r²SCAN": -0.98, "PBEsol": -1.12, "LDA": -1.17, "HSE06": -1.04}, "thickness_coupling_kt2_percent": {"r²SCAN+rVV10": 6.8, "r²SCAN": 6.4, "PBEsol": 7.4, "LDA": 7.9, "HSE06": 7.0}, "C33_GPa": {"r²SCAN+rVV10": 359, "r²SCAN": 359, "PBEsol": 331, "LDA": 347, "HSE06": 357}, "C11_GPa": {"r²SCAN+rVV10": 379, "r²SCAN": 378, "PBEsol": 352, "LDA": 369, "HSE06": 379}, "C12_GPa": {"r²SCAN+rVV10": 137, "r²SCAN": 134, "PBEsol": 132, "LDA": 140, "HSE06": 137}, "C13_GPa": {"r²SCAN+rVV10": 109, "r²SCAN": 107, "PBEsol": 108, "LDA": 114, "HSE06": 111}, "C44_GPa": {"r²SCAN+rVV10": 113, "r²SCAN": 113, "PBEsol": 103, "LDA": 107, "HSE06": 113}, "sound_speed_along_c_km_per_s": {"r²SCAN+rVV10": 10.66, "r²SCAN": 10.65, "PBEsol": 10.31, "LDA": 10.45, "HSE06": 10.63}, "gap_eV": {"r²SCAN+rVV10": 3.91, "r²SCAN": 3.92, "PBEsol": 3.25, "LDA": 3.49, "HSE06": 4.76}, "lattice_constants_A": {"r²SCAN+rVV10": [3.131, 5.012], "r²SCAN": [3.135, 5.018], "PBEsol": [3.14, 5.021], "LDA": [3.115, 4.98], "HSE06": [3.132, 5.007]}, "what_explains_them_in_r²SCAN+rVV10": {"c_over_a": 1.601, "mean_u": 0.3819, "least_and_most_buckling_of_a_column_A": [0.39, 0.65], "volume_per_cation_site_A3": 21.27, "density_g_per_cm3": 3.391, "by_element": {"Al": {"coordination": 4.0, "bond_A": 1.893, "bader_charge_e": 2.5, "born_charge_11_33_e": [2.54, 2.69], "shift_against_N_pm_per_MV_per_cm": 0.22, "shift_against_N_pm_per_percent_of_strain": 0.89}, "Ca": {"coordination": 4.0, "bond_A": 2.216, "bader_charge_e": 1.42, "born_charge_11_33_e": [2.16, 2.21], "shift_against_N_pm_per_MV_per_cm": 0.18, "shift_against_N_pm_per_percent_of_strain": 2.39}, "Ge": {"coordination": 4.0, "bond_A": 1.876, "bader_charge_e": 2.07, "born_charge_11_33_e": [3.0, 3.18], "shift_against_N_pm_per_MV_per_cm": 0.21, "shift_against_N_pm_per_percent_of_strain": 0.92}, "N": {"coordination": 3.9, "bond_A": 1.894, "bader_charge_e": -2.44, "born_charge_11_33_e": [-2.54, -2.69]}}, "largest_shear_stress_that_the_held_shape_leaves_GPa": 0.2, "effective_polar_frequency_11_33_per_cm": [656, 599], "ions'_part_of_the_permittivity_33": {"linear": 4.99, "between fields of ±1 MV/cm": 4.99}, "with_the_ions_clamped": {"e33_C_per_m2": -0.45, "C33_GPa": 456}, "ions'_part_of_e33_C_per_m2": {"linear": 1.92, "between strains of ±0.5%": 1.92}}}}, "changes": {"from": "AlN, stress-free", "the wurtzite phase's static permittivity along c": {"r²SCAN+rVV10": 0.33, "r²SCAN": 0.33, "PBEsol": 0.36, "LDA": 0.35, "HSE06": 0.3, "methods_agree_on_the_sign": "yes"}, "the wurtzite phase's e33, in C/m²": {"r²SCAN+rVV10": -0.03, "r²SCAN": -0.03, "PBEsol": -0.04, "LDA": -0.03, "HSE06": -0.04, "methods_agree_on_the_sign": "yes"}, "the wurtzite phase's d33 with its plane clamped, in pm/V": {"r²SCAN+rVV10": 0.19, "r²SCAN": 0.18, "PBEsol": 0.19, "LDA": 0.22, "HSE06": 0.17, "methods_agree_on_the_sign": "yes"}, "the wurtzite phase's thickness coupling kt², in %": {"r²SCAN+rVV10": 0.0, "r²SCAN": 0.0, "PBEsol": -0.2, "LDA": 0.0, "HSE06": -0.1, "methods_agree_on_the_sign": "too close to tell"}, "the wurtzite phase's C33, in GPa": {"r²SCAN+rVV10": -25, "r²SCAN": -25, "PBEsol": -23, "LDA": -24, "HSE06": -24, "methods_agree_on_the_sign": "yes"}}, "r²SCAN+rVV10_structure_of_the_wurtzite_phase": {"cell_A": [[9.393, 0.0, 0.0], [0.0, 10.846, 0.0], [0.0, 0.0, 10.023]], "fractional_positions": {"Al": "0.9985 0.0013 0.0009; 0.1657 0.2511 0.9986; 0.9999 0.1671 0.2493; 0.1643 0.4160 0.2478; 0.9988 0.9990 0.4990; 0.1663 0.2538 0.4993; 0.9999 0.1673 0.7489; 0.1622 0.4171 0.7499; 0.9997 0.4998 0.9988; 0.1652 0.7487 0.0001; 0.0016 0.6649 0.2516; 0.1628 0.9154 0.2476; 0.9952 0.5004 0.5033; 0.1593 0.7502 0.5010; 0.9994 0.6659 0.7497; 0.1624 0.9162 0.7579; 0.3330 0.9991 0.9964; 0.5020 0.2496 0.0061; 0.3316 0.1705 0.2456; 0.4983 0.4160 0.2451; 0.4992 0.2478 0.4956; 0.3332 0.1610 0.7560; 0.3329 0.5003 0.0057; 0.5013 0.7475 0.9965; 0.3308 0.6670 0.2490; 0.5040 0.9173 0.2475; 0.5047 0.7499 0.5015; 0.3286 0.6721 0.7490; 0.5010 0.9151 0.7567; 0.6684 0.0001 0.9998; 0.8326 0.2492 0.9980; 0.6685 0.1654 0.2501; 0.8372 0.4144 0.2502; 0.6696 0.9971 0.4999; 0.8330 0.2478 0.5003; 0.6654 0.1600 0.7470; 0.8357 0.4173 0.7497; 0.6687 0.5006 0.0026; 0.8341 0.7509 0.9968; 0.8337 0.9202 0.2520; 0.6748 0.5007 0.5001; 0.8366 0.7533 0.5015; 0.6724 0.6690 0.7492; 0.8359 0.9176 0.7501", "Ca": "0.3347 0.0040 0.5006; 0.5004 0.4135 0.7477", "Ge": "0.3284 0.5032 0.4982; 0.6682 0.6682 0.2518", "N": "0.9976 0.0016 0.1892; 0.1628 0.2520 0.1868; 0.0009 0.1675 0.4405; 0.1625 0.4222 0.4387; 0.0006 0.0018 0.6908; 0.1680 0.2504 0.6912; 0.9998 0.1672 0.9391; 0.1677 0.4183 0.9402; 0.9992 0.5004 0.1893; 0.1659 0.7474 0.1891; 0.9963 0.6628 0.4410; 0.1438 0.9043 0.4306; 0.9997 0.4993 0.6919; 0.1624 0.7531 0.6914; 0.9990 0.6660 0.9406; 0.1620 0.9145 0.9482; 0.3335 0.9991 0.1929; 0.5039 0.2489 0.1942; 0.3299 0.1955 0.4261; 0.5007 0.4231 0.4442; 0.3306 0.9936 0.7246; 0.4975 0.2208 0.6781; 0.3341 0.1696 0.9470; 0.5011 0.4180 0.9712; 0.3301 0.5013 0.1964; 0.5022 0.7457 0.1885; 0.3333 0.6684 0.4395; 0.5243 0.9029 0.4299; 0.3081 0.5137 0.6794; 0.5010 0.7482 0.6914; 0.3329 0.6660 0.9402; 0.5036 0.9137 0.9472; 0.6694 0.0005 0.1882; 0.8330 0.2504 0.1888; 0.6684 0.1650 0.4388; 0.8351 0.4132 0.4382; 0.6686 0.9939 0.6913; 0.8317 0.2497 0.6908; 0.6661 0.1662 0.9391; 0.8330 0.4164 0.9413; 0.6705 0.5037 0.1959; 0.8325 0.7501 0.1908; 0.6708 0.6655 0.4382; 0.8344 0.9172 0.4404; 0.6916 0.5130 0.6814; 0.8368 0.7535 0.6906; 0.6687 0.6661 0.9409; 0.8342 0.9166 0.9406"}}, "run_times": ["one phase's search with PET-MAD, and its r²SCAN+rVV10 relaxations in our DFT code, 2 runs (96 atoms): 125 to 181 s each on 8 vCPUs (Intel Xeon).", "r²SCAN+rVV10 relaxations and responses to fields and strains, for 1 phase, in our DFT code (96 atoms): 1,136 s on 16 vCPUs (Intel Xeon).", "the phases relaxed again in r²SCAN, in our DFT code, with steps from PET-MAD (96 atoms): 60 s on 8 vCPUs (Intel Xeon).", "r²SCAN relaxations and responses to fields and strains, for 1 phase, in our DFT code (96 atoms): 483 s on 16 vCPUs (Intel Xeon).", "the phases relaxed again in PBEsol, in our DFT code, with steps from PET-MAD (96 atoms): 32 s on 8 vCPUs (AMD EPYC).", "PBEsol relaxations and responses to fields and strains, for 1 phase, in our DFT code (96 atoms): 383 s on 16 vCPUs (Intel Xeon).", "the phases relaxed again in LDA, in our DFT code, with steps from PET-MAD (96 atoms): 37 s on 8 vCPUs (AMD EPYC).", "LDA relaxations and responses to fields and strains, for 1 phase, in our DFT code (96 atoms): 227 s on 16 vCPUs (Intel Xeon).", "HSE06 relaxations and responses to fields and strains, for 1 phase, in our DFT code (96 atoms): 6,955 s on 16 vCPUs (Intel Xeon)."]}